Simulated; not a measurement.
{"formula": "Y3Ru2Si4", "space_group": "C2/m", "property": "orbital make-up of the electronic states", "method": {"name": "r²SCAN, with Löwdin's projections of the states", "program": "our DFT code", "known_error": "In our tests on 61 crystals, our DFT code and VASP agreed within 0.05 eV on a centre and 1 point on a share nine times in ten, but another choice of orbitals often changes a share by 10 to 60% of itself, and typically moves a centre by 0.1 eV, or by 0.3 for an early metal's d and 0.7 for a metal's p."}, "notes": ["Our DFT code projects the states on free atoms' orbitals, made orthogonal by Löwdin's method, and our own script averages over energy, so counts and shares are approximate.", "A shell's centre is the mean energy of the middle 80% of its filled states, over all its element's atoms, and its marks are the means around their 10% and 90% points. Its count includes its share of the bonds, so a formally empty shell has one too.", "Energies are from the Fermi level, and states are counted down to −12 eV, or −17 for Y 4d and Si 3p. A shell may have gaps between its marks, so its centre is a mean and needn't be a level. Weight in a distant band can pull a mark far out, and the centre too.", "Densities of states are of both spins, and are converged to about 5%, except beside narrow peaks and in dips. Those at the Fermi level are averaged over about 0.1 eV, so beside a steep edge they take in its tail.", "The rest of the states lies in shells that aren't named, such as most elements' outer s, or in no orbital, as between the atoms. Most metals' empty p shells aren't projected on, so their neighbours' counts and shares take in part of that weight.", "The d shell of Y is wide enough to take in part of the neighbours' states, so its weight in the filled states and at the Fermi level can be too high."], "values": {"filled_shells": {"Y 4d": {"electrons_per_atom": 2.1, "centre_eV": -2.53, "lower_mark_eV": -7.4, "upper_mark_eV": -0.4}, "Ru 4d": {"electrons_per_atom": 7.5, "centre_eV": -2.67, "lower_mark_eV": -4.9, "upper_mark_eV": -0.9}, "Si 3p": {"electrons_per_atom": 2.8, "centre_eV": -3.18, "lower_mark_eV": -5.7, "upper_mark_eV": -0.9}}, "states_at_the_fermi_level_per_eV_per_atom": 0.43, "mean_states_per_eV_per_atom_in_ranges_from_the_fermi_level": {"−1.5 to 0 eV": 0.62, "−0.3 to 0 eV": 0.5, "0 to 0.3 eV": 0.36, "0 to 1.5 eV": 0.47}, "shares_at_the_fermi_level_percent": {"Y 4d": 38, "Ru 4d": 29, "Si 3p": 24, "the rest": 10}, "states_at_the_fermi_level_per_eV_per_atom_of_its_element": {"Y 4d": 0.49, "Ru 4d": 0.56, "Si 3p": 0.23}}, "structure": {"cell": {"a": 10.68, "b": 4.167, "c": 8.008, "beta": 108.56}, "sites": [["Y", "2a", 0, 0, 0], ["Y", "4i", 0.3837, 0, 0.3037], ["Ru", "4i", 0.3154, 0, 0.6435], ["Si", "4i", 0.1037, 0, 0.4089], ["Si", "4i", 0.2779, 0, 0.9218]], "relaxed_in": "r²SCAN", "starting_structure": "a calculated one from the Alexandria database"}, "ground_state": {"method": "r²SCAN", "program": "our DFT code", "energy_above_hull_meV_per_atom": 43, "magnetic_order": "none"}, "notes_on_the_results": {"notes": ["Within 1.5 eV of the Fermi level the density of states, per eV and atom and averaged over about 0.1 eV, is highest (0.85) at −1.10 eV. Within 1.5 eV of the Fermi level it is lowest (0.35) at +0.20 eV."]}, "run_times": {"this_property": ["Our DFT code, r²SCAN single point with density of states (9 atoms, 405 k-points, 2,601-point k-mesh for the density of states): 49 s on 16 vCPUs (Intel Xeon)."]}}